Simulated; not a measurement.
{"film": "amorphous InGaZnO₄", "defect": "an oxygen vacancy", "method": "Plane-wave PAW DFT in VASP 6.6.1, with the potentials In_d, Ga_d_GW, Zn, O and H, at 450 eV, in a periodic amorphous cell of about 72 metal atoms, made self-consistent at the one k-point (¼, ¼, ¼). Each run begins with a rough one in PBEsol, which in a charged cell gives a BRMIX warning, as it starts from neutral atoms. Every run is a single point at a structure that r²SCAN relaxed in our DFT code, in a cell that a learned potential had quenched. A defect's structure is a minimum from a search about one site. It needn't be the lowest there, nor its charge the stable one. The cell has one defect for about 100 O, and a uniform background cancels any charge. Its O are matched to the perfect film's by the least movement, which also names any vacant site, and a distance from the defect is from the nearest of that site and its H. r²SCAN and LAK are meta-GGAs, and HSE06 is a screened hybrid. A quadrupole coupling, as NMR sees it, is C_Q = eQV_zz/h, where V_zz is the largest principal value in size of the electric field gradient at the nucleus, with the atoms at rest and no spin. η is that tensor's asymmetry, from 0 to 1, and near 1 the sign of C_Q means little. Q is 2.85783 for ²H, −25.58 for ¹⁷O, 772 for ¹¹⁵In, 107 for ⁷¹Ga and 122 for ⁶⁷Zn, in mb (Pyykkö, Mol. Phys. 116, 1328, 2018), the last good to 8%. The cores are frozen, so their polarisation is left out. The atoms described are any H, any hydroxyl's O, the nearest metal to any H on metal and, where electrons are trapped, the nearby metal or pair of metals whose spheres gain most s electrons in r²SCAN. Beside an H, those must also match the metals that hold the electrons in our DFT code. If that leaves no O or no metal, the most changed one is added, which is that within 4 Å whose 1s level the defect moves most, up or down. In, Ga and Zn count as bonded to O within 2.65, 2.35 and 2.5 Å, and to H within 2.45, 2.2 and 2.25, and H to O within 1.3.", "film's_making": "The film is modelled by 8 cubic, periodic and stoichiometric cells of 168 atoms, with no surface and no hydrogen of their own. A learned potential cooled each from a melt, at 10 K/ps from 1,900 to 700 K, at no pressure. r²SCAN relaxed the cells to zero pressure, though a cube keeps a shear stress of about 1 GPa, and aged them: it put a vacancy (neutral, and +2) or a proton at each O, or a hydride beside each metal atom, relaxed, undid that and relaxed again, and kept any form that was over 0.04 eV lower with no O–O or metal–metal bond. A wider search can still find lower ones. A sputtered or ALD film isn't made so, and its structure may differ.", "known_errors": "Against PySCF's r²SCAN with all electrons in 11 small molecules, the gradients at In, Ga and Zn were on average 10 to 12% too small with the usual potentials, and 2 to 4% with semicore ones, which free the next s and p shells. With either they were about 4% too small at O, and 3% too large at H. In four cells of amorphous InGaZnO₄, semicore potentials raised In's by 10%, Ga's by 9% and Zn's by 4%. No value here is corrected for that. In five defects' cells with the usual potentials, a cutoff of 600 eV or four k-points moved an element's in r²SCAN by under 1% on average. No larger cell was tried, and no second code has repeated a film.", "lab_check": "Against seven measured couplings of Zn, Ga and O in crystalline oxides and hydroxides, r²SCAN's median miss was 20%, which misses our bar of 15%, LAK's 20% and HSE06's 18%. r²SCAN's were 20 to 26% too small at three Ga, 43% at the one Zn, and up to 17% too large at three O. With semicore potentials, which we tried afterwards, its median miss was 18%. We found none at In or H, or in a film.", "series": "Quadrupole couplings: oxygen vacancies in amorphous InGaZnO₄", "cell": {"name": "cell 1, site 81", "atoms_with_no_defect": "In24 Ga24 Zn24 O96", "side_Å": 12.93, "film's_density_g/cm³": 5.84}, "charge": "0", "metals_about_the_vacant_site_in_the_perfect_film": "InGa2", "atoms_within_4_Å_of_the_defect_or_described_below,_by_their_numbers_in_this_cell,_xyz_in_Å": "the vacant site: 0.00 0.00 0.00; Ga 44: -0.68 1.42 -0.20; Ga 43: -1.26 -0.57 1.21; O 135: 0.65 0.87 -1.55; In 0: 2.27 -0.28 -0.26; O 155: 1.51 -2.28 0.20; O 100: -1.26 -2.45 0.65; Zn 61: -0.03 -2.78 -0.94; Zn 67: -0.36 0.12 -2.96; O 85: -0.22 -1.13 2.78; O 99: 0.24 3.05 -0.15; O 102: -1.57 1.96 1.83; O 116: -0.77 -1.81 -2.42; O 154: 2.46 0.26 1.93; O 147: -2.24 2.13 -1.09; Zn 70: 0.53 -2.71 1.94; O 157: 3.07 1.71 -0.32; O 80: -3.39 -0.64 -0.77; Zn 51: 1.21 0.03 3.39; O 74: -3.04 -0.68 1.86; In 8: 1.82 2.93 -1.64; O 129: 3.11 -0.62 -2.33", "nuclei": [{"nucleus": "¹⁷O of atom 135", "is": "the most changed O within 4 Å", "neighbours_(and_how_many_O_each_metal_has)": "Zn at 1.89 Å (4 O), Ga at 1.97 Å (4 O), In at 2.37 Å (6 O), In at 2.37 Å (6 O)", "from_the_defect_Å": 1.89, "in_the_perfect_film": "Zn at 1.84 Å (4 O), Ga at 1.91 Å (5 O), In at 2.15 Å (6 O)", "moved_from_there_Å": 1.02, "in_the_perfect_film_in_r²SCAN": {"C_Q_MHz": 4.85, "η": 0.65}, "C_Q_MHz": {"r²SCAN": -2.27, "LAK": -2.27, "HSE06": -2.35}, "η": {"r²SCAN": 0.77, "LAK": 0.7, "HSE06": 0.7}}, {"nucleus": "⁷¹Ga of atom 43", "is": "a metal with a share of the trapped electrons", "neighbours": "O at 1.89, 1.96 and 1.96 Å; nearest metal Ga at 2.51 Å", "from_the_defect_Å": 1.84, "in_the_perfect_film": "O at 1.89, 1.89, 1.93, 2.06 and 2.07 Å; nearest metal Zn at 2.92 Å", "moved_from_there_Å": 0.18, "s_electrons_gained_in_r²SCAN": 0.15, "in_the_perfect_film_in_r²SCAN": {"C_Q_MHz": -21.0, "η": 0.8}, "C_Q_MHz": {"r²SCAN": -26.3, "LAK": -28.1, "HSE06": -27.4}, "η": {"r²SCAN": 0.47, "LAK": 0.44, "HSE06": 0.46}}, {"nucleus": "⁷¹Ga of atom 44", "is": "a metal with a share of the trapped electrons", "neighbours": "O at 1.87, 1.93, 1.97 and 2.28 Å; nearest metal Ga at 2.51 Å", "from_the_defect_Å": 1.59, "in_the_perfect_film": "O at 1.85, 1.89, 1.90, 1.91 and 2.19 Å; nearest metal Zn at 2.93 Å", "moved_from_there_Å": 0.54, "s_electrons_gained_in_r²SCAN": 0.07, "in_the_perfect_film_in_r²SCAN": {"C_Q_MHz": -8.8, "η": 0.54}, "C_Q_MHz": {"r²SCAN": -23.8, "LAK": -25.4, "HSE06": -25.0}, "η": {"r²SCAN": 0.61, "LAK": 0.57, "HSE06": 0.58}}], "other_atoms_within_4_Å": {"columns": "the atom (and its neighbours), its distance from the defect in Å, C_Q in MHz in the perfect film in r²SCAN, the same here in r²SCAN, LAK and HSE06, and η here in r²SCAN", "rows": ["In 0 (6 O) 2.30 -135 -189 -188 -200 0.97", "O 155 (In2Zn2) 2.74 -1.79 -2.69 -2.61 -2.80 0.23", "O 100 (Ga2Zn2) 2.83 -3.17 -3.32 -3.17 -3.40 0.87", "Zn 61 (5 O) 2.93 -17.1 -15.0 -15.2 -15.4 0.32", "Zn 67 (4 O) 2.98 -27.5 -23.9 -24.1 -25.3 0.68", "O 85 (InGaZn2) 3.01 -1.69 -1.41 -1.40 -1.41 0.64", "O 99 (In2Ga) 3.06 4.11 4.32 3.99 4.62 0.82", "O 102 (In2GaZn, was In2Ga2) 3.10 3.49 -3.14 -3.05 -3.33 0.61", "O 116 (In2Zn2) 3.12 1.78 1.98 1.85 2.12 0.30", "O 154 (In2GaZn) 3.14 -1.67 -1.23 -1.22 -1.30 0.43", "O 147 (Ga2Zn) 3.28 5.11 4.67 4.33 4.82 0.08", "Zn 70 (4 O) 3.37 26.4 -30.0 -30.5 -31.1 0.98", "O 157 (In3Zn) 3.53 -1.92 -2.49 -2.46 -2.56 0.46", "O 80 (InGa2) 3.53 5.17 5.60 5.38 5.77 0.14", "Zn 51 (4 O) 3.60 23.1 22.1 22.4 22.5 0.67", "O 74 (Ga3) 3.63 5.37 5.09 4.79 5.29 0.36", "In 8 (6 O) 3.82 -133 169 165 179 0.70", "O 129 (In2GaZn) 3.93 4.51 4.60 4.33 4.80 0.19"]}, "run_times": ["r²SCAN ground state, with core levels and field gradients, in VASP, 2 runs (167 to 168 atoms): 577 to 983 s each on 16 vCPUs (AMD EPYC).", "LAK ground state, with core levels and field gradients, in VASP (167 atoms): 1,033 s on 16 vCPUs (AMD EPYC).", "HSE06 ground state, with core levels and field gradients, in VASP (167 atoms): 2,942 s on 16 vCPUs (AMD EPYC)."]}